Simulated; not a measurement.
{"formula": "CuAlTeS", "space_group": "Cc", "property": "surface energy and band edges", "of": {"face": "(1 1 -1)", "terminations": ["Cu, with S at 0.35 Å beneath it as cut", "Te, with Al at 0.67 Å, Te at 1.30 Å and Al at 2.12 Å beneath it as cut"]}, "method": {"name": "r²SCAN on a slab, with HSE06 for the band edges that are marked so", "program": "dft", "known_error": "In our tests on ten faces, ionisation energies were on average 0.4 eV off in HSE06 and 0.8 in r²SCAN, and up to 1.1 and 1.7 too low (MgO), and seven faces' affinities 0.3 and 0.4 eV off on average, and up to 0.9 and 1.2; the surface energy is untested."}, "notes": ["The cut breaks 8.4 Cu–Te (2.59 to 2.60 Å) and 2.8 Al–S (2.30 Å) bonds per nm², for the two new faces together.", "The slab's two sides differ, so its energy and stress are their means, and any pair of numbers is in the order of the terminations.", "The slab is bare and stoichiometric. A learned potential (PET-OMat) chose its cut and starting positions, from which r²SCAN relaxed it, with its middle held. A reconstruction may have been missed.", "The values leave out spin–orbit coupling.", "The remaining notes are on the crystal's structure and ground state.", "r²SCAN puts Cu's and Ag's filled d levels too high, so such a compound's gap is typically 0.6 to 1.1 eV too narrow, and can close."], "structure": {"cell": {"a": 8.003, "b": 8.001, "c": 6.83, "beta": 124.73}, "sites": [["Cu", "4a", 0, 0.1511, 0], ["Al", "4a", 0.0449, 0.3941, 0.4986], ["Te", "4a", 0.148, 0.121, 0.7497], ["S", "4a", 0.15, 0.3788, 0.249]], "relaxed_in": "r²SCAN", "starting_structure": "a calculated one from the Open Quantum Materials Database", "slab": {"atoms": 32, "thickness_A": 20.1, "surface_cell": {"a": 5.66, "b": 6.89, "gamma": 113.5}}}, "values": {"mean_surface_energy_J_per_m2": 0.46, "ionisation_energy_eV": [5.11, 5.31], "electron_affinity_eV": [3.28, 3.48], "ionisation_energy_hse06_eV": [5.69, 5.81], "electron_affinity_hse06_eV": [3.2, 3.32], "mean_tensile_surface_stress_averaged_over_directions_N_per_m": 0.0, "outer_atoms_move_out_from_slab_middle_A": [{"Cu": -0.85}, {"Te": 0.05}]}, "ground_state": {"method": "r²SCAN", "program": "dft", "energy_above_hull_meV_per_atom": 45, "magnetic_order": "none"}, "notes_on_the_results": {"notes": ["Another cut of this face gives 0.51 J/m², as the mean of its two sides."]}, "run_times": {"this_property": ["The learned potential PET-OMat, first guess at the structure, which DFT may not use (8 atoms): 8 s on 4 vCPUs (AMD EPYC).", "The learned potential PET-OMat, screening and relaxations of candidate slabs, 3 runs (at most 128 atoms): from 64 s (1 face) to 4.0 min (13 faces) on 16 vCPUs (AMD EPYC), summing to 6.3 min.", "r²SCAN relaxation in a fixed cell, 2 runs (24 atoms, 9 k-points, cell with vacuum, 5 steps): 22 to 30 s each on 16 vCPUs (AMD EPYC).", "r²SCAN relaxation in a fixed cell (24 atoms, 9 k-points, cell with vacuum, 6 steps): 47 s on 4 vCPUs (AMD EPYC 9R45).", "r²SCAN relaxation in a fixed cell (24 atoms, 9 k-points, cell with vacuum, 5 steps): 4 s on one H100 GPU.", "r²SCAN single point, 5 runs: from 11 s (8 atoms, 60 k-points) to 2.4 min (24 atoms, 9 k-points, cell with vacuum) on 4 vCPUs, summing to 4.4 min.", "r²SCAN single point (24 atoms, 12 k-points, cell with vacuum): 19 s on 16 vCPUs (AMD EPYC).", "r²SCAN single point (24 atoms, 12 k-points, cell with vacuum): 3 s on one H100 GPU.", "r²SCAN relaxation in a fixed cell, 6 runs (9 k-points, cell with vacuum): from 21 s (24 atoms, 5 steps) to 31 s (32 atoms, 5 steps) on 16 vCPUs (AMD EPYC), summing to 2.6 min.", "r²SCAN single point, 9 runs (cell with vacuum): from 13 s (24 atoms, 12 k-points) to 22 s (32 atoms, 12 k-points) on 16 vCPUs (AMD EPYC), summing to 2.8 min.", "r²SCAN single point, 5 runs (24 atoms, cell with vacuum): from 8 s (4 k-points) to 24 s (6 k-points) on 4 vCPUs (AMD EPYC), summing to 95 s.", "r²SCAN single point with band energies, 5 runs (cell with vacuum): from 39 s (40 atoms, 9 k-points, bands at 20 k-points) to 64 s (32 atoms, 12 k-points, bands at 29 k-points) on 16 vCPUs (AMD EPYC), summing to 4.3 min.", "r²SCAN single point with band energies, 2 runs (8 atoms, bands at 1 k-point): 5 s (45 k-points) and 6 s (60 k-points) on 4 vCPUs (AMD EPYC).", "HSE06 single point with band energies (8 atoms, 60 k-points, bands at 2 k-points): 17 s on 16 vCPUs (AMD EPYC).", "HSE06 single point, 5 runs (24 atoms, cell with vacuum): from 26 s (4 k-points) to 40 s (6 k-points) on 16 vCPUs (AMD EPYC), summing to 2.8 min.", "Together these used 5.9 vCPU-hours and 7 s of an H100.", "These runs were for 5 cuts of its faces together."]}}